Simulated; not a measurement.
{"formula": "C10H14CuIS2", "space_group": "C2/m", "property": "band gap", "method": {"name": "HSE06, without phonons or spin–orbit coupling, but for the values that name the coupling", "program": "dft", "known_error": "In our tests on 80 compounds of Cu or Ag, HSE06 missed the measured gap by 0.35 eV on average, and was usually too narrow."}, "notes": ["HSE06's band edges were sought on its k-mesh, at points where the ground state's bands lie at or near their edges, and where its own levels pointed to a narrower gap. So a place that symmetry doesn't fix is usually taken from those bands, and is only rough.", "The change that spin–orbit coupling makes to the gap is from HSE06 made self-consistent with it.", "Coordinates of k are in the reciprocal axes of the conventional cell.", "The remaining notes are on the crystal's structure and ground state.", "r²SCAN binds monovalent Cu in halides too weakly against divalent Cu and the metal, by 0.3 to 0.5 eV for each Cu atom in our tests against measurement. So it makes the real CuCl, CuBr and CuI unstable, and halides with less Cu too stable."], "values": {"band_gap_eV": 3.24, "gap_type": "indirect", "valence_top_at": "near k = (0.33, 1, −0.47)", "conduction_bottom_at": "zone-boundary point k = (0, 1, 0)", "least_direct_gap_eV": 3.29, "least_direct_gap_at": "zone-boundary point k = (0, 1, 0.5)", "band_gap_with_spin_orbit_eV": 3.17, "least_direct_gap_with_spin_orbit_eV": 3.21}, "structure": {"cell": {"a": 8.584, "b": 21.054, "c": 7.306, "beta": 107.28}, "sites": [["Cu", "4g", 0, 0.0632, 0], ["C", "8j", 0.1523, 0.2532, 0.811], ["C", "8j", 0.1682, 0.3687, 0.3705], ["C", "8j", 0.1731, 0.1955, 0.9089], ["C", "8j", 0.2289, 0.3077, 0.9015], ["C", "8j", 0.2392, 0.0877, 0.724], ["H", "8j", 0.0742, 0.3963, 0.4075], ["H", "8j", 0.0767, 0.255, 0.663], ["H", "8j", 0.1085, 0.3307, 0.2734], ["H", "8j", 0.182, 0.4346, 0.1463], ["H", "8j", 0.1773, 0.0502, 0.6256], ["H", "8j", 0.213, 0.3528, 0.826], ["H", "8j", 0.2489, 0.3477, 0.501], ["S", "8j", 0.0717, 0.1271, 0.7863], ["I", "4i", 0.2539, 0, 0.2163]], "relaxed_in": "r²SCAN+rVV10", "starting_structure": "a measured one from the Crystallography Open Database"}, "ground_state": {"method": "r²SCAN+rVV10", "program": "dft", "energy_above_hull_meV_per_atom": 94, "band_gap_eV": 2.17, "band_gap_with_spin_orbit_eV": 2.13, "magnetic_order": "none"}, "notes_on_the_results": {"notes": ["The remaining notes are on the crystal's structure and ground state.", "Its volume ends 8% smaller than in the measured structure from which it began. The calculation leaves out thermal and zero-point expansion."]}, "run_times": {"this_property": ["HSE06 single point with band energies (56 atoms, 20 k-points, bands at 5 k-points): 56 s on 32 vCPUs (AMD EPYC).", "HSE06 single point with band energies (56 atoms, 6 k-points, bands at 3 k-points): 32 s on 16 vCPUs (AMD EPYC).", "HSE06+SOC single point with band energies (56 atoms, 6 k-points, bands at 3 k-points): 2.7 min on 32 vCPUs (AMD EPYC).", "Together these used 2.1 vCPU-hours."]}}